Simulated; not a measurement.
{"material": "amorphous As₂₀Si₉Te₄₁Se₃₀", "family": "infrared chalcogenide glasses", "design": {"base": "Te", "second": "Se", "second_percent": 30, "third": "Si", "third_percent": 9, "fourth": "As", "fourth_percent": 20}, "nominal_atomic_percent": {"As": 20.0, "Se": 30.0, "Si": 9.0, "Te": 41.0}, "method": "One cell of this glass, which learned potentials quenched from the melt and DFT then relaxed. One cell's values scatter about the glass's. The melts were cooled under a load, which was chosen to bring six trial glasses near their measured densities. So fast a quench leaves more disorder than a real glass has, and the composition may really crystallise or unmix. VASP then calculated the cells in r²SCAN+rVV10 at one k-point, without spin. A cell counts as relaxed if no force is over 0.15 eV/Å. A learned potential proposes how the ions follow a strain or a field, and directions in which it slides are pinned. That can leave one cell's modulus a fifth too high. The moduli are Voigt's averages, an upper bound. Neighbours are counted within 0.4 Å of the sum of their covalent radii but not across four-membered rings, and their means are over the atoms. The mean bond length averages each kind of bond's median. The formation energy is from the elements' crystals and molecules, whose runs had their own cutoff and k-meshes, with no correction. The electrons' responses are plain r²SCAN's. The spectrum is of independent electrons on a finer mesh, with the empty bands raised by HSE06's shift. Tauc's line is fitted where α is 100,000 to 400,000 per cm. The index is at 1550 nm, from that spectrum alone. The index leaves out the defects' absorption, below the Tauc gap or under 0.25 eV in r²SCAN. A nearly gapless cell's index can be a fifth from the others'.", "check_against_measurements": {"summary": "Against measurements on chalcogenide films and glasses, this method's mean error, and its root-mean-square error in a change, were: density 3% low and 4% (32 cases, and 1 with no value); Young's modulus 14% low and 20% (32 cases); index 7% high and 11% (18 cases); dielectric constant κ 4% high and 24% (8 cases, and 2 with no value); Tauc gap 22% low and 29% (27 cases). Over amorphous materials of all sorts, they were 1% high and 2% for 50 bond lengths, and 1% high and 13% for 53 coordination numbers. Between like materials the Tauc gap did no better than predicting no change. There were too few cases to judge dielectric constant κ. No formation energy or thermal conductivity was compared.", "properties": {"density": {"bar": "met", "least_change_taken_as_resolved": "10%"}, "Young's modulus": {"bar": "missed, with an error in a change of 20%, against a bar of 13% and 44% for predicting no change", "least_change_taken_as_resolved": "22%"}, "refractive index": {"bar": "missed, with an error in a change of 11%, against a bar of 3.5% and 22% for predicting no change", "least_change_taken_as_resolved": "13%"}, "mean bond length": {"bar": "missed, with an error in a change of 2.7% among films, against a bar of 2% and 22% for predicting no change", "least_change_taken_as_resolved": "4%"}, "mean coordination number": {"bar": "missed, with an error in a change of 13% (15% among films), against a bar of 10% and 69% for predicting no change", "least_change_taken_as_resolved": "17%"}}, "failed": {"Tauc gap, between like materials": "an error in a change of 29%, against a bar of 9% and 24% for predicting no change"}}, "atoms_in_the_cell": {"As": 20, "Se": 30, "Si": 9, "Te": 41}, "density_g_per_cm3": 4.809, "youngs_modulus_gpa": 18.2, "mean_coordination": 2.44, "mean_bond_length_angstrom": 2.541, "formation_energy_ev_per_atom": -0.049, "static_dielectric_constant": 15.376, "refractive_index": 3.431, "tauc_gap_ev": 1.037, "bulk_modulus_gpa": 14.804, "shear_modulus_gpa": 7.027, "electronic_dielectric_constant": 10.812, "hse06_gap_between_levels_at_gamma_ev": 0.666, "failures": [], "structure_from_the_learned_potential": {"cubic_cell_side_angstrom": 14.757, "positions_angstrom": {"As": [[1.994, 3.164, 11.217], [0.897, 8.207, 7.717], [12.648, 6.074, 12.781], [12.341, 6.96, 2.463], [12.038, 14.645, 8.993], [6.434, 4.607, 11.803], [7.182, 11.92, 9.437], [10.732, 11.0, 8.457], [10.836, 4.532, 9.929], [10.525, 8.814, 4.844], [10.445, 1.934, 0.773], [2.441, 5.384, 6.549], [5.155, 9.616, 12.767], [14.586, 11.698, 8.233], [9.743, 2.393, 7.284], [1.576, 6.084, 8.825], [11.427, 12.442, 13.356], [5.668, 1.267, 13.487], [3.94, 2.808, 14.46], [5.046, 7.804, 14.473]], "Se": [[12.492, 9.133, 3.507], [13.282, 13.306, 3.664], [13.508, 7.14, 7.562], [0.211, 0.14, 6.314], [0.066, 11.38, 12.242], [11.171, 12.481, 1.015], [3.756, 1.498, 1.726], [6.15, 14.073, 9.887], [4.256, 2.547, 10.617], [14.709, 10.826, 1.201], [7.494, 2.695, 12.766], [2.431, 13.703, 3.878], [7.752, 9.087, 7.032], [5.177, 11.017, 8.464], [0.22, 9.673, 9.498], [1.61, 11.35, 6.585], [0.737, 7.565, 4.513], [11.674, 3.736, 7.797], [0.479, 4.157, 5.902], [14.531, 14.128, 0.098], [13.034, 4.644, 10.74], [0.059, 1.784, 2.851], [12.149, 5.563, 4.683], [11.786, 12.483, 10.039], [3.138, 9.338, 11.397], [3.017, 12.156, 13.969], [3.801, 14.462, 7.286], [3.582, 3.334, 7.225], [9.519, 10.886, 4.142], [2.406, 13.082, 10.29]], "Si": [[13.386, 12.693, 1.47], [0.747, 12.137, 14.274], [4.7, 4.167, 9.035], [14.1, 6.143, 5.606], [4.299, 13.04, 9.026], [0.348, 14.644, 4.038], [7.967, 10.896, 5.839], [2.326, 11.413, 11.891], [2.046, 13.53, 6.142]], "Te": [[4.079, 6.552, 9.47], [2.657, 7.983, 0.861], [14.189, 4.373, 14.567], [2.048, 1.423, 13.156], [6.797, 12.847, 0.99], [7.209, 4.338, 9.234], [8.876, 12.753, 7.428], [0.116, 7.409, 12.256], [6.396, 9.479, 1.18], [8.111, 6.362, 12.913], [9.542, 10.695, 12.575], [5.713, 3.615, 3.733], [13.753, 0.506, 10.915], [6.374, 5.607, 5.628], [12.24, 8.426, 14.683], [2.869, 10.112, 2.822], [0.741, 1.872, 9.256], [2.33, 2.921, 3.31], [12.162, 3.728, 1.689], [12.546, 11.155, 6.587], [7.316, 12.368, 13.061], [5.927, 12.045, 4.783], [4.294, 9.202, 4.944], [9.851, 14.472, 12.766], [9.091, 5.442, 5.691], [6.421, 7.918, 3.542], [11.582, 1.866, 13.188], [9.36, 7.106, 3.045], [6.788, 14.72, 5.316], [10.208, 7.111, 9.223], [9.575, 8.729, 0.631], [6.357, 4.701, 1.3], [7.141, 0.828, 0.88], [9.034, 0.593, 3.86], [9.729, 1.013, 9.588], [0.201, 6.28, 2.245], [9.277, 4.313, 1.046], [11.598, 8.354, 11.25], [11.066, 0.766, 5.695], [2.105, 5.885, 13.408], [7.039, 8.38, 11.296]]}}, "structure_relaxed_by_dft": {"cubic_cell_side_angstrom": 14.781, "positions_angstrom": {"As": [[1.975, 3.103, 11.233], [0.823, 8.147, 7.716], [13.161, 5.68, 12.795], [12.306, 6.782, 2.346], [12.082, 14.569, 9.072], [6.362, 4.627, 11.812], [7.317, 12.05, 9.533], [10.645, 10.99, 8.442], [10.955, 4.484, 10.117], [10.566, 8.876, 4.661], [10.444, 1.975, 0.854], [2.426, 5.459, 6.528], [5.175, 9.643, 12.671], [14.528, 11.664, 8.266], [9.717, 2.339, 7.36], [1.548, 6.045, 8.835], [11.349, 12.532, 13.537], [5.722, 1.267, 13.59], [3.875, 2.736, 14.491], [5.162, 7.939, 14.508]], "Se": [[12.349, 9.13, 3.061], [13.345, 13.252, 3.73], [13.456, 7.088, 7.453], [0.188, 0.052, 6.41], [0.026, 11.345, 12.246], [11.153, 12.658, 1.137], [3.723, 1.456, 1.752], [6.148, 14.119, 10.034], [4.252, 2.594, 10.545], [14.616, 10.813, 1.159], [7.481, 2.718, 12.747], [2.489, 13.741, 4.008], [8.1, 9.129, 7.11], [5.336, 11.009, 8.67], [0.155, 9.605, 9.508], [1.549, 11.308, 6.646], [0.607, 7.722, 4.394], [11.462, 3.995, 7.808], [0.485, 4.214, 5.749], [14.563, 14.138, 0.117], [13.275, 4.58, 10.631], [0.032, 1.721, 2.932], [12.14, 5.596, 4.512], [11.733, 12.41, 10.106], [3.093, 9.266, 11.428], [2.962, 12.116, 13.999], [3.834, 14.397, 7.372], [3.556, 3.389, 7.151], [9.556, 10.995, 4.117], [2.393, 12.984, 10.288]], "Si": [[13.412, 12.735, 1.512], [0.684, 12.121, 14.287], [4.677, 4.21, 8.969], [14.111, 6.191, 5.463], [4.349, 13.021, 9.134], [0.368, 14.615, 4.125], [8.064, 10.931, 5.883], [2.292, 11.349, 11.916], [2.044, 13.499, 6.25]], "Te": [[4.053, 6.605, 9.382], [2.809, 8.113, 0.942], [14.578, 4.181, 14.502], [2.23, 1.218, 13.038], [6.748, 13.074, 1.305], [7.189, 4.364, 9.245], [8.926, 12.853, 7.426], [0.46, 7.229, 12.285], [6.5, 9.656, 1.215], [8.015, 6.358, 12.945], [9.387, 10.823, 12.831], [5.534, 3.738, 3.693], [13.75, 0.501, 10.986], [6.304, 5.736, 5.58], [12.091, 8.764, 14.123], [2.962, 10.262, 2.704], [0.785, 1.708, 9.272], [2.291, 2.957, 3.267], [12.342, 3.633, 1.533], [12.52, 11.127, 6.599], [7.08, 12.325, 13.414], [5.945, 12.025, 4.925], [4.072, 9.197, 4.977], [9.649, 14.446, 12.864], [9.007, 5.519, 5.364], [6.397, 8.124, 3.658], [11.407, 1.789, 13.224], [9.24, 7.152, 3.03], [6.855, 14.706, 5.346], [10.3, 7.113, 9.757], [9.432, 9.007, 0.319], [6.38, 4.738, 1.283], [7.235, 0.96, 0.969], [9.08, 0.722, 3.917], [9.791, 1.008, 9.636], [0.176, 6.399, 2.142], [9.26, 4.356, 1.148], [12.069, 8.536, 11.246], [11.122, 0.767, 5.795], [2.413, 5.639, 13.45], [7.066, 8.386, 11.278]]}}, "run_times": ["melt and quench on a learned NEP in LAMMPS, and an anneal on PET-MAD-S 1.6, 6 runs (100 atoms): 1,226 to 1,433 s each on 4 vCPUs (AMD EPYC).", "r²SCAN+rVV10 relaxation in VASP, 6 runs (100 atoms): 904 to 2,633 s each on 16 vCPUs (AMD EPYC, Intel Xeon).", "r²SCAN response to a field in VASP, 3 runs (100 atoms): 1,656 to 2,762 s each on 16 vCPUs (AMD EPYC, Intel Xeon).", "r²SCAN+rVV10 force constants in VASP, 3 runs (100 atoms): 679 to 1,022 s each on 16 vCPUs (AMD EPYC).", "r²SCAN+rVV10 elastic constants in VASP, 6 runs (100 atoms): 1,016 to 2,105 s each on 16 vCPUs (AMD EPYC, Intel Xeon).", "HSE06 levels in VASP, 4 runs (100 atoms): 185 to 376 s each on 16 vCPUs (AMD EPYC, Intel Xeon).", "r²SCAN optical spectrum in VASP, 4 runs (100 atoms): 469 to 780 s each on 16 vCPUs (AMD EPYC, Intel Xeon).", "r²SCAN response to a field in VASP, with no result: 118 s on 16 vCPUs (AMD EPYC)."]}